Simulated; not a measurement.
{"formula": "La2GeI2", "space_group": "R-3m", "property": "point defect", "of": {"defect": "interstitial H"}, "method": {"name": "DD-RSH-CAM supercell at one k-point, with the atoms held where r²SCAN+rVV10 left them after a search in PBEsol, and corrected for its size", "program": "VASP 6.6.1, with our DFT code for the band gap and the permittivities, and pydefect 0.10.1 for the correction", "known_error": "Hydrogen's levels were 0.13 eV from measured ones on average in eight semiconductors."}, "notes": ["Charges from +1 to −1 were calculated, in a supercell of 50 atoms whose images lie 11.8 Å apart. There, at one mean-value k-point, away from Γ, VASP relaxed twelve defect structures with PBEsol, and then, with r²SCAN+rVV10, the best at each charge that the defect held. A relaxation stops, often at its first step in the second functional, once it is predicted to gain under 4 meV more in the first or 8 meV in the second, and that gain is counted. One that runs out of steps may have up to 50 meV left. The size correction (after Kumagai and Oba) uses a static permittivity of 7 to 35 by axis.", "Only its likeliest places were calculated, so a lower one may have been missed. Only the nearest neighbours are listed, so longer bonds may be left out.", "A shallow level's depth isn't the hybrid's own, since the model takes its mass and permittivity from the study in r²SCAN."], "caution": "Some of these results are doubtful; see the notes after them.", "values": {"host_band_gap_eV": 0.67, "stable_charges": [1, 0], "transition_levels": [{"charges": "+1/0", "above_valence_band_eV": 0.65, "below_conduction_band_eV": 0.02, "kind": "shallow donor"}]}, "structure": {"cell": {"a": 4.47, "c": 32.493}, "sites": [["La", "6c", 0, 0, 0.3851], ["Ge", "3a", 0, 0, 0], ["I", "6c", 0, 0, 0.2183]], "relaxed_in": "r²SCAN+rVV10", "starting_structure": "a measured one from the Crystallography Open Database"}, "ground_state": {"method": "r²SCAN+rVV10", "program": "our DFT code", "energy_above_hull_meV_per_atom": 0, "magnetic_order": "none"}, "notes_on_the_results": {"notes": ["VASP then ran DD-RSH-CAM on three of the defect's structures and on the perfect cell, with the atoms held. Those are the states that were stable in r²SCAN or might become so, and the hybrid hasn't tested any other charge. The valence-band top is the perfect cell's highest level, moved by r²SCAN's step from its k-point to the true top, and the gap of 0.7 eV is DD-RSH-CAM's by our DFT code. These values leave out spin–orbit coupling, which narrows the ground state's gap by 0.08 eV. DD-RSH-CAM's share of exact exchange falls from 100% at short range to 9% at long range, which is the inverse of the crystal's electronic permittivity, and is half way between at 0.4 Å.", "As the Fermi level rises through the gap, the defect's charge goes from +1 to 0. (+1/0) is shallow: no deeper state of its electron was found, and a hydrogen-like model with a calculated band mass of 0.48 free-electron masses binds it by roughly 0.016 eV. No negative state was found to be stable in the gap (though the crossing (+1/−1) lies only 0.03 eV inside the conduction band).", "Counting from the valence-band top, the study from r²SCAN+rVV10's energies, in HSE06's gap of 0.7 eV, has (+1/−1) at 0.59 eV. That puts (+1/−1) 0.11 eV below HSE06's conduction-band bottom.", "At a charge of +1, it has 1 Ge at 1.68 Å.", "Much of the conduction-band bottom lies on La, whose 4f levels r²SCAN+rVV10 misplaces, so the defect's levels are less sure than usual.", "The remaining notes are on the crystal's structure and ground state.", "At its size, the gap in r²SCAN+rVV10 is typically 20 to 40% too narrow, by our tests, and can be under half the real one."]}, "run_times": {"this_property": ["Our DFT code, r²SCAN DFPT permittivity and Born charges with their ground state (5 atoms, 338 k-points, further k-points of its own for the field's response): 34 s on 16 vCPUs (AMD EPYC).", "Our DFT code, RPA@r²SCAN dielectric matrix at one q-point with its ground state (5 atoms, 4 k-points, 782 empty bands, 150 eV screening cutoff): 4 s on 16 vCPUs (AMD EPYC).", "Our DFT code, DD-RSH-CAM single point (5 atoms, 100 k-points): 38 s on 16 vCPUs (Intel Xeon).", "Our DFT code, DD-RSH-CAM's screened stand-in single point with band energies (5 atoms, 100 k-points, bands at 3 k-points): 2.0 min on 16 vCPUs (Intel Xeon).", "Our DFT code, r²SCAN single point, 2 runs (5 atoms): 6 s (50 k-points) and 8 s (338 k-points) on 4 vCPUs (AMD EPYC).", "Our DFT code, r²SCAN single point with band energies, 2 runs (5 atoms, 121 k-points): 9 s (bands at 95 k-points) and 9 s (bands at 34 k-points) on 4 vCPUs (AMD EPYC).", "Our DFT code, HSE06 single point with band energies (5 atoms, 100 k-points, bands at 3 k-points): 80 s on 16 vCPUs (Intel Xeon).", "Our DFT code, r²SCAN single point with band energies (5 atoms, 98 k-points, bands at 4 k-points): 9 s on 4 vCPUs (Intel Xeon).", "Our DFT code, r²SCAN DFPT Γ-point phonons, permittivity and Born charges with their ground state (5 atoms, 338 k-points, further k-points of its own for the field's response): 88 s on 16 vCPUs (Intel Xeon).", "pydefect, finite-size charge corrections, 14 runs: 2 to 3 s each on 4 vCPUs (AMD EPYC), summing to 31 s.", "Its runs, timed or not, include those on the perfect crystal, and the semilocal search for the defect's structures."]}}